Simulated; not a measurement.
{"formula": "Na2CeNpCl8", "space_group": "P-1", "property": "magnetic ground state among collinear orders", "method": {"name": "r²SCAN+U (U = 1 eV on Ce)", "program": "dft", "known_error": "On oxides and halides of Ce and uranium we have tested it on only two measured magnets, which are too few to give its error."}, "notes": ["The moments are spins alone, and a site's is that within a sphere whose radius is about 0.4 of its atom's shortest bond.", "The values with spin–orbit coupling rest on a further run, with no atom moved and the spins started along c. All the others leave it out. A small change in Ce's spin doesn't show that the coupling matters little.", "A partly filled 5f shell has several states in r²SCAN, and a calculation can end in one that is up to 0.1 eV per atom above the lowest, with another gap and another ranking of the magnetic orders.", "The moments on neptunium are the spins alone, without the orbital moment, which opposes the spin and is usually as large or larger. The real moments on neptunium, and their order, may be quite different, or they may vanish.", "r²SCAN puts the filled 5f levels of neptunium too high and the empty ones too low, so the real gap may be much wider than r²SCAN's, as it was by 1.5 to 2 eV in our tests of three dioxides.", "With spin–orbit coupling a gap in r²SCAN+U is usually too narrow, so it needn't be nearer the real one than the gap without."], "caution": "Some of these results are doubtful; see the notes after them.", "structure": {"cell": {"a": 6.355, "b": 6.53, "c": 8.577, "alpha": 90.57, "beta": 90.61, "gamma": 92}, "sites": [["Na", "2i", 0.499, 0.4984, 0.749], ["Ce", "1a", 0, 0, 0], ["Np", "1b", 0, 0, 0.5], ["Cl", "2i", 0.2198, 0.8333, 0.7482], ["Cl", "2i", 0.2246, 0.8391, 0.2527], ["Cl", "2i", 0.2718, 0.3275, 0.4954], ["Cl", "2i", 0.2738, 0.3281, 0.9983]], "relaxed_in": "r²SCAN+U (U = 1 eV on Ce)", "starting_structure": "a calculated one from the Alexandria database"}, "values": {"magnetic_order": "ferromagnetic", "kind_of_order_is_decided_in_this_method": false, "net_moment_μB_per_formula_unit": 5.0, "magnetisation_T": 0.16, "site_moments_μB": {"Ce": 1.0, "Np": 3.66}, "with_spin_orbit": {"sizes_of_spin_moments_μB": {"Ce": 0.99, "Np": 3.53}, "net_spin_moment_μB_per_formula_unit": 4.87}, "without_it_on_the_same_k_points": {"sizes_of_spin_moments_μB": {"Ce": 1.0, "Np": 3.66}, "net_spin_moment_μB_per_formula_unit": 5.0}, "list_of_orders": [{"order": "spins opposed in all of the Np–Np pairs at 6.35 Å, none at 6.53 Å and none of the Ce–Np pairs at 4.29 Å", "energy_meV_per_magnetic_atom": -0.9}, {"order": "parallel spins", "energy_meV_per_magnetic_atom": 0}, {"order": "spins opposed in all of the Np–Np pairs at 6.35 Å, all at 6.53 Å and none of the Ce–Np pairs at 4.29 Å", "energy_meV_per_magnetic_atom": 0.1}, {"order": "Ce opposed to Np (spins opposed in none of the Np–Np pairs at 6.35 Å, none at 6.53 Å and all of the Ce–Np pairs at 4.29 Å)", "energy_meV_per_magnetic_atom": 2.2}]}, "ground_state": {"method": "r²SCAN+U", "program": "dft", "energy_above_hull_meV_per_atom": 59}, "notes_on_the_results": {"notes": ["By their coarse meshes of k-points, the list's energies can be several meV off.", "The magnetic order is undecided, since the lowest states are too close to rank with confidence. One of them has opposed spins and no net moment, and the values are for another.", "This is the lowest state found from 13 collinear starts. The list's distances and energies, per Ce or Np atom, are from rougher runs with fewer k-points, on the structure relaxed from parallel spins. With the full k-points, and relaxed only where that promised a gain, the best other state lies within 0.1 meV per Ce or Np atom of it. In the rougher runs, an opposed order at +1.0 meV per Ce or Np atom has a gap in r²SCAN+U that is 0.06 eV wider than parallel spins'. The list leaves out further states, from +0.1 up.", "The electrons with a U may settle in several states, and this is the lowest that a search found in this cell. An order of f orbitals can distort a crystal far more here than it really does. The moment on Ce is the spin alone, without the orbital moment, which opposes the spin and is usually larger."]}}